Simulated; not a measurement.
{"series": "Knocking S, kicked with any ligands of its own, off bare monoclinic HfO₂(-111), along the normal, after a modification (O replaced by S)", "what_changes": "the coverage, and with it the site", "about": "These values are gathered from the members' own records, and the series may have further members that aren't given here. A pair of members is compared in the methods that have both. The methods disagree on it if two put it in opposite orders, each by more than any stated margin, and it's otherwise too close to tell if one is within that margin. Signs are counted likewise. A percentage is null where the mean size is within the margin. Agreement between methods doesn't show that they're right.", "quantities": [{"quantity": "the least kick that takes it off, in eV", "methods_and_checks": ["Molecular dynamics in r²SCAN in VASP, on few k-points, with each threshold found to within 3%. Where surfaces are compared, each has one site, chosen for its few bonds to the host, and beside a foreign atom if any is. It needn't be the easiest site. A group's atoms all get the same velocity, and the threshold for a recoil of just one of them could be quite different. A sample was searched again in other functionals. Three thresholds in r²SCAN were checked against electron-beam damage. A threshold's largest part is the energy to free an atom, which was checked by 24 elements' cohesive energies, without zero-point or spin–orbit terms. In r²SCAN those are a mean of 0.36 eV (6%) off, and the differences between elements 0.51 eV (25%), of which 94% have the right sign. The three thresholds meet the marks that were set beforehand, and those differences miss theirs, of 20%. Neither check has a surface of this sort, so it's unchecked."], "members": [{"member": "1 in the cell, or 0.8 per nm²: S from atom 107, with 3 bonds to Hf", "r²SCAN": 8.47}, {"member": "4 in the cell, or 3.1 per nm²: S from atom 107, with 2 bonds to Hf", "r²SCAN": 7.77}]}, {"quantity": "the frozen removal energy, in eV", "methods_and_checks": ["In VASP, on few k-points. The energy to take the kicked atoms far away with every atom frozen, theirs and the slab's, as single points on the r²SCAN structure. The slab and the free atoms are each neutral, and each the lowest that a few starting spins led to. The other methods start from r²SCAN's electronic states, and only rVV10 has long-range dispersion. Nothing relaxes, so it's more than a desorption energy. It can't be measured."], "members": [{"member": "1 in the cell, or 0.8 per nm²: S from atom 107, with 3 bonds to Hf", "r²SCAN": 7.88, "r²SCAN+rVV10": 8.03, "PBEsol": 7.99, "RPBE": 7.16, "HSE06": 7.71}, {"member": "4 in the cell, or 3.1 per nm²: S from atom 107, with 2 bonds to Hf", "r²SCAN": 7.14, "r²SCAN+rVV10": 7.3, "PBEsol": 7.31, "RPBE": 6.5, "HSE06": 7.01}], "agreement": {"margin": 0.1, "all methods": {"on_each_member's_sign": {"agree": 2, "disagree": 0}, "on_each_pair's_order": {"agree": 1, "disagree": 0}}, "r²SCAN+rVV10 against r²SCAN": {"on_each_member's_sign": {"agree": 2, "disagree": 0}, "on_each_pair's_order": {"agree": 1, "disagree": 0}, "mean_difference": 0.155, "mean_absolute_difference_as_percent_of_the_mean_size": 2.1, "mean_absolute_difference_in_changes_between_members_as_percent_of_their_mean_size": 1.4}, "PBEsol against r²SCAN": {"on_each_member's_sign": {"agree": 2, "disagree": 0}, "on_each_pair's_order": {"agree": 1, "disagree": 0}, "mean_difference": 0.14, "mean_absolute_difference_as_percent_of_the_mean_size": 1.9, "mean_absolute_difference_in_changes_between_members_as_percent_of_their_mean_size": 8.1}, "RPBE against r²SCAN": {"on_each_member's_sign": {"agree": 2, "disagree": 0}, "on_each_pair's_order": {"agree": 1, "disagree": 0}, "mean_difference": -0.68, "mean_absolute_difference_as_percent_of_the_mean_size": 9.1, "mean_absolute_difference_in_changes_between_members_as_percent_of_their_mean_size": 10.8}, "HSE06 against r²SCAN": {"on_each_member's_sign": {"agree": 2, "disagree": 0}, "on_each_pair's_order": {"agree": 1, "disagree": 0}, "mean_difference": -0.15, "mean_absolute_difference_as_percent_of_the_mean_size": 2.0, "mean_absolute_difference_in_changes_between_members_as_percent_of_their_mean_size": 5.4}}}]}